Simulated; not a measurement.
{"formula": "BaLa2F8", "space_group": "C2/m", "property": "effective masses", "method": {"name": "r²SCAN without spin–orbit coupling or phonons, as the bare bands' conductivity masses, averaged over each edge's carriers at 300 K", "program": "The DFT code and BoltzTraP2 26.3.1"}, "notes": ["A carrier's mass is the harmonic mean over directions.", "The distance to the next band is the least at one k-point, among the states within 0.1 eV of the edge.", "A density-of-states mass gives the effective density of states at 300 K, and can lie under the conductivity mass where a band isn't parabolic.", "Values are capped at 50 mₑ. A heavier mass is only rough, and the interpolation's noise can make it far too light.", "Coordinates of k are in the reciprocal axes of the conventional cell.", "The remaining notes are on the crystal's structure and ground state.", "The gap of a halide in r²SCAN is typically 25 to 35% too narrow, by our tests."], "caution": "Some of these results are doubtful; see the notes after them.", "values": {"electron_mass_mₑ": "over 50", "electron_masses_by_direction_mₑ": {"at 6° from c": "over 50", "across that direction": "over 50"}, "electron_density_of_states_mass_mₑ": 42, "effective_density_of_conduction_states_at_300_K_per_cm3": 6.8e+21, "conduction_bottom_at": "zone-boundary point k = (0, 1, 0)", "distance_to_the_next_conduction_band_eV": 0.0, "hole_mass_mₑ": 2.3, "hole_masses_by_direction_mₑ": {"at 5° from a": 0.85, "at 5° from the normal to the ab plane": 10, "along b": "over 50"}, "hole_density_of_states_mass_mₑ": 6.9, "effective_density_of_valence_states_at_300_K_per_cm3": 4.5e+20, "valence_top_at": "near k = (0, 0.42, 0)", "distance_to_the_next_valence_band_eV": 0.02}, "structure": {"cell": {"a": 7.348, "b": 11.025, "c": 4.44, "beta": 101.82}, "sites": [["Ba", "2a", 0, 0, 0], ["La", "4h", 0, 0.323, 0.5], ["F", "4g", 0, 0.2447, 0], ["F", "4i", 0.377, 0, 0.2043], ["F", "8j", 0.1862, 0.1358, 0.5663]], "relaxed_in": "r²SCAN", "starting_structure": "a calculated one, made by putting other elements into a structure from the Materials Project or the Crystallography Open Database and relaxing it with the learned potential PET-OMat"}, "ground_state": {"method": "r²SCAN", "program": "dft", "energy_above_hull_meV_per_atom": 39, "magnetic_order": "none"}, "notes_on_the_results": {"notes": ["Electrons, whose edge lies at the zone-boundary point k = (0, 1, 0): 68 mₑ at 6° from c and 140 across that direction, with a harmonic mean of 100. Their density-of-states mass, with all bands and valleys, is 41.7 mₑ. At the edge's own wavevector, the next band lies 0.04 eV higher. Among the states within 0.1 eV of the edge, that vertical distance falls to zero.", "The valence band comes within 0.02 eV of its top at the zone-boundary point k = (0, 1, 0) too.", "Holes, whose edge lies at a point near k = (0, 0.42, 0): 0.85 mₑ at 5° from a, 10.1 at 5° from the normal to the ab plane and 130 along b, with a harmonic mean of 2.34. Their band comes within 0.02 eV of that edge at the zone-boundary point k = (0, 1, 0), where the gap counts as direct. Their density-of-states mass, with all bands and valleys, is 6.86 mₑ. At the edge's own wavevector, the next band lies 0.27 eV lower. Among the states within 0.1 eV of the edge, that vertical distance falls to about 0.02 eV.", "HSE06 puts the conduction bottom at Γ, so the electrons' masses may differ from these.", "HSE06 puts the valence top at Γ, so the holes' masses may differ from these.", "With spin–orbit coupling the valence top is at Γ, so the holes' masses may differ from these."], "on_the_method": {"known_error": "We have no test on bands as narrow as its electrons', whose masses depend strongly on the functional, and whose real carriers often hop as small polarons, while in our tests the holes' masses of nine semiconductors were 13% off HSE06's."}}, "run_times": {"this_property": ["r²SCAN single point with band energies, 5 runs (11 atoms, 54 k-points): from 9 s (bands at 320 k-points) to 12 s (bands at 267 k-points) on 16 vCPUs (AMD EPYC), summing to 53 s.", "r²SCAN single point with band energies (11 atoms, 54 k-points, bands at 1 k-point): 9 s on 4 vCPUs (AMD EPYC).", "BoltzTraP2, band interpolation and Boltzmann transport (11 atoms, 19 bands, 640 irreducible k-points): 15 s on 4 vCPUs (AMD EPYC).", "Together these used 16 vCPU-minutes."]}}